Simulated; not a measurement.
{"formula": "BaP3", "space_group": "C2/m", "property": "point defect", "of": {"defect": "interstitial H"}, "method": {"name": "HSE06 supercell at one k-point, with the atoms held where r²SCAN+rVV10 left them after a search in PBEsol, and corrected for its size", "program": "VASP 6.6.1, with our DFT code for the band gap and the permittivities, and pydefect 0.10.1 for the correction", "known_error": "Hydrogen's levels were 0.09 eV from measured ones on average in eight semiconductors."}, "notes": ["Charges from +1 to −1 were calculated, in a supercell of 48 atoms whose images lie 9.5 Å apart. There, at one mean-value k-point, away from Γ, VASP relaxed 13 defect structures with PBEsol, and then, with r²SCAN+rVV10, the best at each charge that the defect held. A relaxation stops, often at its first step in the second functional, once it is predicted to gain under 4 meV more in the first or 8 meV in the second, and that gain is counted. One that runs out of steps may have up to 50 meV left. The size correction (after Kumagai and Oba) uses a static permittivity of 12.2 to 15.1 by axis.", "Only its likeliest places were calculated, so a lower one may have been missed. Only the nearest neighbours are listed, so longer bonds may be left out.", "A shallow level's depth isn't the hybrid's own, since the model takes its mass and permittivity from the study in r²SCAN."], "caution": "Some of these results are doubtful; see the notes after them.", "values": {"host_band_gap_eV": 1.17, "stable_charges": [1, 0], "transition_levels": [{"charges": "+1/0", "above_valence_band_eV": 1.14, "below_conduction_band_eV": 0.03, "kind": "shallow donor"}]}, "structure": {"cell": {"a": 11.673, "b": 7.664, "c": 4.764, "beta": 112.63}, "sites": [["Ba", "4i", 0.1729, 0, 0.3139], ["P", "4i", 0.4079, 0, 0.0194], ["P", "8j", 0.0839, 0.2669, 0.7095]], "relaxed_in": "r²SCAN+rVV10", "starting_structure": "a calculated one from the Materials Project"}, "ground_state": {"method": "r²SCAN+rVV10", "program": "our DFT code", "energy_above_hull_meV_per_atom": 0, "magnetic_order": "none"}, "notes_on_the_results": {"notes": ["VASP then ran HSE06 on three of the defect's structures and on the perfect cell, with the atoms held. Those are the states that were stable in r²SCAN or might become so, and the hybrid hasn't tested any other charge. The valence-band top is the perfect cell's highest level, moved by r²SCAN's step from its k-point to the true top, and the gap of 1.2 eV is HSE06's by our DFT code.", "As the Fermi level rises through the gap, the defect's charge goes from +1 to 0. (+1/0) is shallow: no deeper state of its electron was found, and a hydrogen-like model with a calculated band mass of 0.4 free-electron masses binds it by roughly 0.028 eV. No negative state was found to be stable in the gap (though the crossing (+1/−1) lies only 0.17 eV inside the conduction band).", "Counting from the valence-band top, the study from r²SCAN+rVV10's energies, in the same gap, has (+1/0) shallow, about 0.028 eV from the conduction-band bottom by a hydrogen-like model.", "At a charge of +1, it has 1 P at 1.41 Å.", "In HSE06 some of the charge is in a band at a charge of 0, so that state is left out.", "These further numbers aren't settled. A state at a charge of 0 isn't counted, since some of the charge is in a band. If it is counted, then by HSE06's own states, at +1, 0 and −1, (+1/0) lies 0.12 eV inside the conduction band. The energy of so spread an electron depends on the cell. At its one k-point, the perfect crystal's lowest empty level lies 0.48 eV above the conduction-band bottom, and the electron gains up to 0.11 eV by exchange with itself.", "The remaining notes are on the crystal's structure and ground state.", "At its size, the gap in r²SCAN+rVV10 is typically 20 to 40% too narrow, by our tests, and can be under half the real one."]}, "run_times": {"this_property": ["Our DFT code, r²SCAN single point, 2 runs (8 atoms): 3 s (45 k-points) and 5 s (192 k-points) on 4 vCPUs (AMD EPYC).", "Our DFT code, r²SCAN single point with band energies (8 atoms, 120 k-points, bands at 188 k-points): 5 s on 16 vCPUs (AMD EPYC).", "Our DFT code, r²SCAN single point with band energies, 4 runs (8 atoms): from 4 s (120 k-points, bands at 17 k-points) to 5 s (96 k-points, bands at 4 k-points) on 4 vCPUs (AMD EPYC), summing to 19 s.", "Our DFT code, HSE06 single point with band energies (8 atoms, 90 k-points, bands at 4 k-points): 1.9 min on 16 vCPUs (Intel Xeon).", "Our DFT code, r²SCAN DFPT Γ-point phonons, permittivity and Born charges with their ground state (8 atoms, 120 k-points, further k-points of its own for the field's response): 40 s on 16 vCPUs (Intel Xeon).", "pydefect, finite-size charge corrections, 15 runs: 2 to 3 s each on 4 vCPUs, summing to 37 s.", "Its runs, timed or not, include those on the perfect crystal, and the semilocal search for the defect's structures."]}}